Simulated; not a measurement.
{"formula": "Ca4Al6WO16", "space_group": "I-43m", "property": "relaxed structure and ground state", "method": {"name": "revPBE", "program": "dft", "in_general": "The crystal is relaxed with density functional theory in a plane-wave PAW code, using revPBE, a GGA functional, with spin. DFT starts from a learned potential's guess (PET-MAD or PET-OMat) where that lies near the starting structure, and from the starting structure too where the guess goes far. A few collinear magnetic orders are tried wherever a moment survives, and the relaxation keeps the starting symmetry unless such an order lowers it. All this is at 0 K, for perfectly ordered crystals, without zero-point energy, spin–orbit coupling, a Hubbard U or long-range dispersion forces."}, "structure": {"cell": {"a": 9.524}, "sites": [["Ca", "8c", 0.247, 0.247, 0.247], ["Al", "12d", 0.25, 0.5, 0], ["W", "2a", 0, 0, 0], ["O", "8c", 0.1084, 0.1084, 0.1084], ["O", "24g", 0.1534, 0.1534, 0.5436]], "relaxed_in": "revPBE", "starting_structure": "a calculated one from the Materials Project", "before_relaxation": {"space_group": "I-43m", "cell": {"a": 9.46}, "sites": [["Ca", "8c", 0.249, 0.249, 0.249], ["Al", "12d", 0.25, 0.5, 0], ["W", "2a", 0, 0, 0], ["O", "8c", 0.1104, 0.1104, 0.1104], ["O", "24g", 0.1534, 0.1534, 0.5437]]}}, "values": {"volume_Å3_per_atom": 16.0, "density_g_per_cm3": 2.93, "formation_energy_eV_per_atom": -2.81, "band_gap_eV": 4.14, "least_direct_gap_eV": 4.14, "magnetic_order": "none"}, "notes_on_the_results": {"notes": ["Relaxed Ca₄Al₆WO₁₆: space group I-43m, 27 atoms in the primitive cell, 16.00 Å³ per atom, 2.93 g/cm³", "Neighbours: Ca has 7 O (1 at 2.29, 3 at 2.36 and 3 at 3.09 Å). Al has 4 O at 1.78 Å [AlO₄ tetrahedron, angles 106 to 118°]. W has 4 O at 1.79 Å [WO₄ tetrahedron]. O1 has 1 W at 1.79 Å and 1 Ca at 2.29 Å. O2 has 2 Al at 1.78 Å (143° apart) and 2 Ca at 2.36 and 3.09 Å. The shortest Al–Al distance is 3.37 Å and Ca–Al 3.37 Å.", "Formation energy: −2.810 eV per atom, from fcc Ca (space group Fm-3m), fcc Al (space group Fm-3m), bcc W (space group Im-3m) and O₂ molecules.", "Magnetism: no moments survive from a start with parallel spins.", "Band gap (revPBE): 4.14 eV, direct, at Γ."]}, "run_times": {"this_calculation": ["The learned potential PET-MAD, first guess at the structure, which DFT may not use (27 atoms): 17 s on 4 vCPUs (AMD EPYC).", "revPBE single point, 2 runs (27 atoms): 14 s (5×5×5 k-mesh) and 20 s (3×3×3 k-mesh, spin-polarised) on 4 vCPUs (AMD EPYC).", "revPBE relaxation (27 atoms, 3×3×3 k-mesh, 6 steps): 14 s on 4 vCPUs (AMD EPYC).", "revPBE single point with band energies, 2 runs (27 atoms, 3×3×3 k-mesh): 10 s (bands at 2 k-points) and 33 s (bands at 22 k-points) on 4 vCPUs (AMD EPYC).", "Together these used 7.2 vCPU-minutes."]}}